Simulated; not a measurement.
{"formula": "Hf4MnCu", "space_group": "P4/mmm", "property": "relaxed structure and formation energy", "method": {"name": "r²SCAN", "program": "dft", "known_error": "On magnetic metals in our tests, it missed measured formation enthalpies by 0.08 eV per atom and volumes by 2% on average. Its competing phases and elements may have used any of our builds. Put on one zero, their energies agreed within 0.13 meV per atom in nine of ten, but about one magnetic run in fifty ended in another state."}, "notes": ["A learned potential took the relaxation's first steps, and DFT finished it. No distortion of lower symmetry was looked for, except any that an order of spins or orbitals brings, so the crystal may be unstable against one.", "The values with spin–orbit coupling rest on a further run, with no atom moved and the spins started along c. All the others leave it out.", "The hull is built from a list of measured and predicted phases of these elements, in the same method. Most of those were relaxed by a learned potential and then loosely by DFT, which in a few left the potential's cell as it was.", "In our tests the cohesive energies of 22 transition metals missed by 0.4 eV per atom on average, and a compound carries its elements' errors in proportion.", "The states at the Fermi level are averaged over about 0.1 eV.", "A label such as Hf1 counts that element's sites, in the structure's order.", "The formation energy is relative to hcp Hf, antiferromagnetic δ-Mn (lower in r²SCAN than its usual form) and fcc Cu.", "Our list of phases has no other structure of this formula, so none was compared.", "r²SCAN can give a metal moments that are too large, or that the real one lacks, and can choose the wrong order."], "structure": {"cell": {"a": 3.151, "c": 11.566}, "sites": [["Hf", "2g", 0, 0, 0.3498], ["Hf", "2h", 0.5, 0.5, 0.1657], ["Mn", "1a", 0, 0, 0], ["Cu", "1d", 0.5, 0.5, 0.5]], "relaxed_in": "r²SCAN", "before_relaxation": {"source": "a calculated one from the Alexandria database", "space_group": "P4/mmm", "cell": {"a": 3.184, "c": 10.837}, "sites": [["Hf", "2g", 0, 0, 0.3388], ["Hf", "2h", 0.5, 0.5, 0.1439], ["Mn", "1a", 0, 0, 0], ["Cu", "1d", 0.5, 0.5, 0.5]]}}, "values": {"formation_energy_eV_per_atom": -0.073, "energy_above_hull_meV_per_atom": 52, "cohesive_energy_eV_per_atom": 5.5, "band_gap_eV": 0.0, "states_at_fermi_level_per_eV_per_atom": 0.68, "unenhanced_sommerfeld_coefficient_mJ_per_K2_per_mol_of_atoms": 1.6, "density_g_per_cm3": 12.04, "volume_Å3_per_atom": 19.14, "magnetic_order": "ferromagnetic", "kind_of_order_is_decided_in_this_method": true, "net_moment_μB_per_formula_unit": 3.57, "formation_energy_with_spin_orbit_eV_per_atom": -0.078, "band_gap_with_spin_orbit_eV": 0.0, "states_at_fermi_level_with_spin_orbit_per_eV_per_atom": 0.69, "dimensions_of_bonding": 3, "is_polar": false, "nearest_neighbours_Å": {"Hf–Cu": 2.83, "Hf–Mn": 2.94}, "neighbours": {"Hf1": "4 Cu at 2.83 Å and 9 Hf (4 at 3.08, 4 at 3.15 and 1 at 3.48 Å)", "Hf2": "4 Mn at 2.94 Å and 8 Hf (4 at 3.08 and 4 at 3.15 Å) [cuboctahedron]", "Mn": "8 Hf at 2.94 Å and 4 Mn at 3.15 Å [cuboctahedron]", "Cu": "8 Hf at 2.83 Å and 4 Cu at 3.15 Å [distorted cuboctahedron]"}, "lowest_mixture_of_other_formulas": [{"formula": "Hf2Cu", "space_group": "I4/mmm", "share_of_atoms": 0.5, "formation_energy_eV_per_atom": -0.153, "structure_is_from": "the Materials Project"}, {"formula": "HfMn2", "space_group": "P6_3/mmc", "share_of_atoms": 0.25, "formation_energy_eV_per_atom": -0.192, "structure_is_from": "the Materials Project"}, {"formula": "Hf", "share_of_atoms": 0.25}], "energy_above_that_mixture_meV_per_atom": 52}, "run_times": {"relaxation_and_ground_state": ["The learned potential PET-OMat, first guess at the structure, which DFT may not use (6 atoms): 8 s on 4 vCPUs (AMD EPYC).", "r²SCAN single point, 9 runs (spin-polarised): from 13 s (6 atoms, 392 k-points, light settings) to 48 s (6 atoms, 968 k-points) on 4 vCPUs (Intel Xeon), summing to 4.3 min.", "r²SCAN single point, 6 runs (spin-polarised): from 10 s (12 atoms, 200 k-points, light settings) to 88 s (24 atoms, 198 k-points) on 16 vCPUs, summing to 4.3 min.", "r²SCAN relaxation, 4 runs (spin-polarised): from 13 s (6 atoms, 324 k-points, 4 steps) to 2.0 min (24 atoms, 108 k-points, 6 steps) on 16 vCPUs (AMD EPYC), summing to 3.5 min.", "r²SCAN single point with band energies (6 atoms, 968 k-points, bands at 196 k-points, spin-polarised): 19 s on 16 vCPUs (AMD EPYC).", "r²SCAN single point with density of states (6 atoms, 243 k-points, 1,944-point k-mesh for the density of states, spin-polarised): 18 s on 16 vCPUs (Intel Xeon).", "r²SCAN+SOC single point with density of states (6 atoms, 243 k-points, 1,944-point k-mesh for the density of states): 36 s on 16 vCPUs (AMD EPYC).", "Together these used 2.7 vCPU-hours."]}}